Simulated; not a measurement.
{"material": "amorphous Ga₃₂Sn₃₀Zn₂₁Zr₁₇ oxide", "family": "amorphous oxide semiconductors", "design": {"base": "Ga", "second": "Zn", "second_percent": 21, "third": "Zr", "third_percent": 17, "fourth": "Sn", "fourth_percent": 30}, "nominal_atomic_percent": {"Ga": 12.17, "O": 61.98, "Sn": 11.41, "Zn": 7.98, "Zr": 6.46}, "method": "One cell of this glass, which learned potentials quenched from the melt and DFT then relaxed. One cell's values scatter about the glass's. Springs kept the hot anions from pairing. So fast a quench leaves more disorder than a real glass has, and the composition may really crystallise or unmix. VASP then calculated the cells in r²SCAN+rVV10 at one k-point, without spin. A cell counts as relaxed if no force is over 0.15 eV/Å. A learned potential proposes how the ions follow a strain or a field, and directions in which it slides are pinned. That can leave one cell's modulus a fifth too high. The moduli are Voigt's averages, an upper bound. Neighbours are counted within 1.32 times the cation's usual distance to its three nearest anions, and their means are over the cations. The mean bond length averages each kind of bond's median. The formation energy is from the elements' crystals and molecules, whose runs had their own cutoff and k-meshes, with no correction. The electrons' responses are plain r²SCAN's. The spectrum is of independent electrons on a finer mesh, with the empty bands raised by HSE06's shift. Tauc's line is fitted where α is 30,000 to 200,000 per cm, and no gap is given where it ends well below the cells' lowest transitions. The index is at 633 nm, from ε∞ in a finite field, with that spectrum's dispersion.", "check_against_measurements": {"summary": "Against measurements on dense films and bulk glasses of oxides and oxynitrides, this method's mean error, and its root-mean-square error in a change, were: density 1% low and 5% (45 cases); Young's modulus 18% low and 21% (29 cases); index 1% high and 3% (34 cases); dielectric constant κ 3% low and 37% (76 cases); Tauc gap 13% low and 23% (31 cases, and 1 with no value). Over amorphous materials of all sorts, they were 1% high and 2% for 50 bond lengths, and 1% high and 13% for 53 coordination numbers. No formation energy or thermal conductivity was compared.", "properties": {"density": {"bar": "met", "least_change_taken_as_resolved": "12%"}, "Young's modulus": {"bar": "missed, with an error in a change of 21% (23% among films), against a bar of 11% and 64% for predicting no change", "least_change_taken_as_resolved": "26%"}, "refractive index": {"bar": "missed, with an error in a change of 4.1% among films, against a bar of 3.5% and 19% for predicting no change", "least_change_taken_as_resolved": "7%"}, "dielectric constant κ": {"bar": "missed, with an error in a change of 37% (45% among films), against a bar of 15% and 90% for predicting no change", "least_change_taken_as_resolved": "57%"}, "mean bond length": {"bar": "missed, with an error in a change of 2.7% among films, against a bar of 2% and 22% for predicting no change", "least_change_taken_as_resolved": "4%"}, "mean coordination number": {"bar": "missed, with an error in a change of 13% (15% among films), against a bar of 10% and 69% for predicting no change", "least_change_taken_as_resolved": "17%"}}}, "atoms_in_the_cell": {"Ga": 12, "O": 62, "Sn": 11, "Zn": 8, "Zr": 7}, "density_g_per_cm3": 5.921, "youngs_modulus_gpa": 113.954, "mean_coordination": 5.474, "mean_bond_length_angstrom": 2.04, "formation_energy_ev_per_atom": -2.183, "bulk_modulus_gpa": 101.808, "shear_modulus_gpa": 43.38, "failures": [], "structure_from_the_learned_potential": {"cubic_cell_side_angstrom": 10.66, "positions_angstrom": {"Ga": [[4.257, 8.297, 6.873], [9.751, 8.163, 7.583], [1.701, 5.785, 2.557], [8.058, 9.718, 5.223], [9.69, 2.173, 4.494], [3.14, 8.784, 0.62], [10.078, 10.428, 9.78], [4.548, 0.04, 8.823], [6.633, 3.69, 7.071], [2.972, 3.167, 1.765], [6.623, 8.242, 9.264], [8.975, 5.273, 2.469]], "O": [[9.665, 5.842, 9.823], [10.621, 8.674, 9.103], [7.311, 5.273, 1.482], [6.922, 8.378, 5.744], [6.445, 5.522, 5.902], [7.002, 3.121, 10.424], [3.201, 10.113, 9.925], [9.295, 3.438, 5.919], [4.314, 7.91, 5.056], [1.556, 2.925, 0.496], [5.376, 7.438, 8.102], [2.777, 7.38, 7.589], [6.214, 10.267, 1.202], [10.223, 3.387, 8.756], [9.375, 3.938, 0.966], [4.219, 4.386, 1.101], [7.071, 7.555, 0.212], [8.638, 3.388, 3.333], [8.49, 8.955, 3.572], [5.422, 1.567, 9.298], [8.893, 0.071, 8.266], [0.055, 5.669, 3.457], [9.766, 9.067, 5.92], [6.279, 2.2, 2.411], [8.784, 1.225, 10.556], [8.602, 0.724, 2.51], [0.323, 1.381, 5.878], [0.408, 1.581, 3.311], [3.794, 1.748, 0.691], [10.324, 6.625, 6.632], [2.489, 10.293, 4.879], [6.064, 7.727, 2.636], [7.671, 2.228, 7.632], [8.236, 6.203, 4.112], [4.234, 10.115, 7.13], [3.687, 2.123, 3.217], [0.5, 9.225, 3.4], [5.278, 5.359, 3.439], [4.254, 7.453, 0.106], [6.085, 3.134, 5.253], [3.095, 4.658, 9.212], [3.356, 2.37, 5.708], [9.38, 7.142, 1.952], [1.2, 4.525, 7.079], [8.357, 0.876, 5.228], [3.115, 2.046, 8.686], [9.37, 9.375, 0.702], [1.414, 8.353, 0.836], [3.054, 7.031, 2.588], [3.486, 9.791, 2.19], [0.594, 0.887, 8.757], [1.427, 7.509, 4.825], [8.131, 7.779, 8.294], [3.428, 5.089, 5.835], [6.285, 9.979, 9.041], [5.47, 0.156, 4.143], [1.069, 5.744, 0.782], [5.025, 3.795, 7.866], [5.749, 5.375, 10.017], [2.457, 4.236, 3.233], [7.816, 4.899, 8.065], [0.716, 0.262, 0.567]], "Sn": [[8.047, 2.394, 1.478], [6.148, 6.96, 4.473], [7.325, 1.078, 9.229], [2.079, 1.185, 10.133], [2.83, 8.627, 3.763], [1.755, 6.258, 6.314], [0.281, 4.249, 10.394], [10.391, 10.62, 2.22], [7.76, 5.034, 10.137], [4.885, 0.689, 2.23], [4.268, 3.889, 4.412]], "Zn": [[0.629, 10.159, 5.424], [7.093, 6.651, 7.22], [2.013, 1.669, 4.391], [3.918, 6.412, 9.117], [7.832, 4.397, 4.872], [9.787, 4.83, 7.35], [4.21, 0.52, 5.536], [6.794, 1.591, 4.277]], "Zr": [[10.472, 7.536, 0.244], [7.528, 8.914, 1.724], [9.966, 7.503, 4.096], [5.346, 6.144, 1.366], [4.762, 3.451, 9.947], [2.998, 3.604, 7.408], [9.797, 1.813, 7.487]]}}, "structure_relaxed_by_dft": {"cubic_cell_side_angstrom": 10.641, "positions_angstrom": {"Ga": [[4.227, 8.277, 6.866], [9.756, 8.167, 7.569], [1.706, 5.747, 2.544], [8.017, 9.709, 5.197], [9.657, 2.135, 4.361], [3.14, 8.778, 0.589], [10.059, 10.432, 9.775], [4.484, 0.14, 8.776], [6.6, 3.698, 7.073], [2.905, 3.09, 1.796], [6.587, 8.248, 9.199], [8.95, 5.291, 2.47]], "O": [[9.672, 5.87, 9.767], [10.621, 8.672, 9.104], [7.251, 5.273, 1.505], [6.899, 8.344, 5.712], [6.418, 5.493, 5.894], [7.006, 3.215, 10.394], [3.166, 10.082, 9.878], [9.262, 3.407, 5.888], [4.295, 7.864, 5.043], [1.52, 2.907, 0.47], [5.364, 7.39, 8.058], [2.747, 7.338, 7.584], [6.312, 10.227, 1.228], [10.147, 3.373, 8.714], [9.387, 3.991, 0.96], [4.144, 4.344, 1.139], [7.164, 7.452, 0.099], [8.619, 3.503, 3.323], [8.496, 9.017, 3.516], [5.442, 1.57, 9.441], [8.86, 0.072, 8.272], [0.054, 5.696, 3.442], [9.751, 9.047, 5.888], [6.287, 2.195, 2.389], [8.738, 1.233, 10.612], [8.754, 1.004, 2.68], [0.318, 1.362, 5.824], [0.527, 1.606, 3.254], [3.742, 1.705, 0.713], [10.309, 6.613, 6.602], [2.52, 10.243, 4.864], [6.022, 7.673, 2.614], [7.618, 2.225, 7.641], [8.21, 6.255, 4.127], [4.244, 10.096, 7.1], [3.733, 2.094, 3.236], [0.511, 9.206, 3.394], [5.244, 5.32, 3.455], [4.261, 7.44, 0.087], [6.061, 3.107, 5.262], [3.019, 4.595, 9.221], [3.375, 2.331, 5.729], [9.324, 7.147, 1.927], [1.18, 4.479, 7.051], [8.336, 0.884, 5.301], [3.173, 1.905, 8.614], [9.349, 9.393, 0.732], [1.421, 8.339, 0.9], [3.101, 6.962, 2.574], [3.541, 9.742, 2.179], [0.577, 0.917, 8.717], [1.437, 7.482, 4.804], [8.114, 7.825, 8.229], [3.415, 5.039, 5.844], [6.222, 9.982, 9.027], [5.526, 0.118, 4.118], [1.068, 5.739, 0.766], [4.991, 3.772, 7.892], [5.659, 5.371, 10.03], [2.418, 4.186, 3.261], [7.771, 4.934, 8.065], [0.72, 0.258, 0.564]], "Sn": [[8.033, 2.499, 1.465], [6.112, 6.926, 4.464], [7.318, 1.062, 9.243], [2.059, 1.178, 10.096], [2.835, 8.587, 3.731], [1.749, 6.212, 6.288], [0.283, 4.254, 10.322], [10.378, 10.614, 2.223], [7.713, 5.173, 10.127], [4.924, 0.665, 2.211], [4.258, 3.842, 4.418]], "Zn": [[0.661, 10.124, 5.408], [7.116, 6.666, 7.157], [2.03, 1.65, 4.434], [3.899, 6.358, 9.09], [7.829, 4.411, 4.889], [9.745, 4.826, 7.33], [4.247, 0.496, 5.498], [6.804, 1.598, 4.281]], "Zr": [[10.474, 7.527, 0.247], [7.525, 8.759, 1.69], [9.951, 7.509, 4.11], [5.231, 6.088, 1.402], [4.775, 3.447, 9.976], [2.975, 3.556, 7.415], [9.737, 1.806, 7.406]]}}, "run_times": ["melt and quench on the learned potential PET-MAD-S 1.6 (with VASP's single points, to correct its pressure), 6 runs (97 to 100 atoms): 2,222 to 3,042 s each on 16 vCPUs (AMD EPYC, Intel Xeon).", "r²SCAN+rVV10 relaxation in VASP, 6 runs (97 to 100 atoms): 747 to 1,999 s each on 16 vCPUs (AMD EPYC, Intel Xeon).", "r²SCAN response to a field in VASP, 4 runs (97 to 100 atoms): 1,281 to 2,813 s each on 16 vCPUs (AMD EPYC, Intel Xeon).", "r²SCAN+rVV10 force constants in VASP, 4 runs (97 to 100 atoms): 1,192 to 2,705 s each on 16 vCPUs (AMD EPYC, Intel Xeon).", "r²SCAN+rVV10 elastic constants in VASP, 6 runs (97 to 100 atoms): 2,051 to 3,325 s each on 16 vCPUs (AMD EPYC, Intel Xeon).", "HSE06 levels in VASP, 4 runs (97 to 100 atoms): 222 to 495 s each on 16 vCPUs (AMD EPYC, Intel Xeon).", "r²SCAN optical spectrum in VASP, 4 runs (97 to 100 atoms): 1,419 to 2,582 s each on 16 vCPUs (AMD EPYC)."]}